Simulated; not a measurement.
{"fragment": "CH3C(O)CHCCH2", "formula": "C5H6O", "face": "IrAl(110)", "about": "Part of a network of reactions for the thermal atomic layer deposition of IrAl on itself. The slab was cut from the crystal at rev-vdW-DF2's lattice (a = 3.006 Å), and is 6.5 Å thick, with its lowest 50% of atoms held and Al and Ir outermost. In rev-vdW-DF2 it had the lowest surface energy, by only 1 to 3%, of 8 endings of 5 low-index faces that aren't polar, each in its smallest cell, at chemical potentials midway between those of the film's equilibria with its two neighbouring solids. In rev-vdW-DF2's tests of this slab with Cl, CO and an adatom, a finer k-mesh than the energies' moved an energy of adsorption by up to 0.04 eV (2.2%), a wider cell (where the site was the same) by 0.02 eV (1.0%), and more held layers by 0.08 eV (4.1%), where the percentages are of those energies' mean size.", "method": "Plane-wave PAW DFT. rev-vdW-DF2 made the structures and vibrations, from starts that learned potentials proposed, and r²SCAN+rVV10, optB88-vdW and RPBE are single points on those structures. optB88-vdW is close kin to rev-vdW-DF2, so their agreement shows little, and RPBE has no dispersion, so it binds large fragments too weakly. A star marks what is adsorbed. Each fragment is alone in its cell on a clean face, where a film that grows is crowded and rough. Energies are electronic, with no zero-point energy unless they say so. The slab is Al32Ir32, with its lowest 32 atoms held, in a cell of 1.02 nm² by 25 Å, with a dipole correction. Its k-mesh is 2×2 shifted for structures and 3×3 for energies, which are extrapolated from a Gaussian smearing of 0.2 eV. Each energy had a search for lower electronic states. rev-vdW-DF2's also tested for a magnet, and the other methods have spin only where it found one. Free molecules and solids were relaxed in rev-vdW-DF2 too, in cells and meshes of their own, and each method has one cutoff for them and the slab. Atoms count as bonded within 1.22 times the sum of their covalent radii plus 0.1 Å, and hollows of different stacking aren't told apart. Wavenumbers are with the slab held still, so by the reduced mass the stretch of a bond to one of its atoms is too low, by up to about half where that atom is much the lighter.", "search": "The learned potential PET-MAD relaxed 112 starts, which were made by docking it at random sites. It then tried 96 changes to the lowest. Another learned potential relaxed 144 more starts. DFT relaxed 5 of the proposed structures.", "known_errors": ["Against 9 binding energies of H, O and small molecules on Ru, Rh and Ir, derived from measurements, the mean absolute error was 0.33 eV (29% of the mean size) in rev-vdW-DF2, 0.49 (43%) in r²SCAN+rVV10, 0.33 (29%) in optB88-vdW and 0.29 (25%) in RPBE. In rev-vdW-DF2, all of them were too strong. RPBE's error is mostly that of NH₃ and two alkanes, which it binds too weakly or not at all. In rev-vdW-DF2, 7 differences between them of over 0.2 eV (0.61 on average) were 25% off, and 100% had the right sign. So rev-vdW-DF2 missed our pass mark (0.2 eV and 25%, with differences under 50% off and 85% right in sign). Trends between faces are barely tested. No measured case had a halogen, a precursor or a large ligand, or was on Mo or a compound.", "A random 75 early fragments were searched again, about three times as hard and from another seed. In rev-vdW-DF2 that found a state over 0.1 eV lower (3% of a mean formation energy) in 6 of them, by at most 0.8 eV. The larger ones among them had had about 50 to 65 starts on PET-MAD, where later ones have 112."], "adsorption_energy_eV": {"reaction": "CH3C(O)CHCCH2(g) → CH3C(O)CHCCH2*", "rev-vdW-DF2": -2.76, "r²SCAN+rVV10": -3.01, "optB88-vdW": -2.74, "RPBE": -1.58, "range": "1.43 eV, 57% of their mean size (0.27 eV without RPBE)", "signs": "agree"}, "formation_energy_eV": {"reaction": "5 CH4(g) + H2O(g) → CH3C(O)CHCCH2* + 8 H2(g)", "rev-vdW-DF2": 4.51, "r²SCAN+rVV10": 5.11, "optB88-vdW": 4.41, "RPBE": 6.18, "range": "1.77 eV, 35% of their mean size (0.70 eV without RPBE)", "signs": "agree"}, "desorption": {"about": "Whole, by detailed balance with an ideal gas, assuming that every collision sticks with no barrier, on 15 sites a nm². It may react sooner. The adsorbate's atoms vibrate harmonically on a rigid slab, with imaginary modes and those under 50 cm⁻¹ raised to that, which understates the entropy of what is loosely bound.", "°C": [200, 300, 400], "rev-vdW-DF2_zero_point_change_on_adsorbing_eV": 0.08, "free_energy_of_adsorption_at_10_Pa_eV": {"rev-vdW-DF2": [-1.22, -0.91, -0.6], "r²SCAN+rVV10": [-1.47, -1.16, -0.85], "optB88-vdW": [-1.19, -0.88, -0.57], "RPBE": [-0.04, 0.28, 0.59]}, "log10_rate_constant_per_s": {"rev-vdW-DF2": [-9.1, -4.1, -0.6], "r²SCAN+rVV10": [-11.7, -6.3, -2.5], "optB88-vdW": [-8.8, -3.9, -0.4], "RPBE": [3.6, 6.3, 8.3], "range": [15.3, 12.6, 10.8], "range_without_RPBE": [2.9, 2.4, 2.1]}}, "in_rev-vdW-DF2": {"bonded": "C to 1 Ir (×2); O to 1 Al", "bonds_to_the_slab_Å": {"C1–Ir(s)": [2.17], "C4–Ir(s)": [2.05], "O12–Al(s)": [1.83]}, "own_bonds_Å": {"C1–C4": 1.49, "C4–C5": 1.4, "C5–C7": 1.41, "C7–C8": 1.5, "C7–O12": 1.29}, "bader_charge_e": -0.84, "bader_charges_e": {"C1": -0.14, "C4": -0.2, "C5": -0.04, "C7": 0.74, "C8": 0.02, "O12": -1.32}, "work_function_eV": {"clean": 5.22, "with_it": 4.36}, "d_band_centre_of_the_bonded_atoms_when_clean_eV": -1.69, "largest_move_of_a_slab_atom_Å": 0.29, "wavenumbers_cm-1": "28 85 98 140 148 191 236 287 394 445 494 586 593 633 696 804 937 987 998 1010 1034 1060 1223 1266 1346 1395 1404 1417 1464 1489 2861 2944 2948 3000 3026 3054", "poses_and_their_eV_above_it_on_the_structures_mesh": [["C to 1 Ir (×2); O to 1 Al", 0.0], ["C to 1 Ir (×2); C to 1 Al and 1 Ir; O to 1 Al", 0.06], ["C to 1 Ir (×2); C to 1 Al and 1 Ir; O to 1 Al", 0.11]], "structure_Å": "C1 0.00 0.00 1.88; H2 0.78 0.25 2.63; H3 -0.91 0.57 2.16; C4 -0.31 -1.46 1.78; C5 -0.03 -2.23 2.91; H6 0.22 -1.67 3.82; C7 -0.07 -3.63 3.07; C8 0.10 -4.24 4.43; H9 0.18 -3.48 5.22; H10 -0.75 -4.91 4.64; H11 1.01 -4.86 4.43; O12 -0.23 -4.47 2.12; Ir(s) 0.68 0.44 -0.13; Ir(s) -0.99 -1.89 -0.10; Al(s) -0.20 -4.40 0.29"}, "run_times": ["a search for a fragment's poses with the learned potential PET-MAD (76 atoms): 350 s on 16 vCPUs (AMD EPYC).", "relaxations with a learned potential, and not DFT (76 atoms): 20 s on one shared H100.", "rev-vdW-DF2 relaxation of a slab, 6 runs (64 to 76 atoms): 18 to 515 s each on 16 vCPUs (AMD EPYC, Intel Xeon).", "rev-vdW-DF2 single point on a slab, with a search for lower electronic states, 4 runs (64 to 76 atoms): 13 to 409 s each on 16 vCPUs (AMD EPYC).", "r²SCAN+rVV10 single point on a slab, with a search for lower electronic states, 2 runs (64 to 76 atoms): 79 to 344 s each on 16 vCPUs (AMD EPYC, Intel Xeon).", "optB88-vdW single point on a slab, with a search for lower electronic states, 2 runs (64 to 76 atoms): 30 to 36 s each on 16 vCPUs (AMD EPYC).", "RPBE single point on a slab, with a search for lower electronic states, 2 runs (64 to 76 atoms): 19 to 65 s each on 16 vCPUs (AMD EPYC, Intel Xeon).", "rev-vdW-DF2 force constants of an adsorbate by finite differences in the DFT code, 2 runs (76 atoms): 455 to 1,171 s each on 16 vCPUs (AMD EPYC, Intel Xeon)."]}